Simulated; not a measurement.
{"formula": "YGa2", "space_group": "Imma", "property": "plasma frequency and Fermi velocity", "method": {"name": "r²SCAN", "program": "The DFT code and BoltzTraP2 26.3.1", "known_error": "In our tests on 28 metals, its plasma frequencies missed the measured ones by 13% in the median and were mostly too high, most of all in the magnets Fe and FeSn, at 1.7 and 2.6 times the measured."}, "notes": ["BoltzTraP2 interpolated the bands from 698 irreducible k-points. The sums over the Fermi surface are at 300 K, without spin–orbit coupling. The plasma frequency is Drude's, unscreened. All electrons are taken to have one mean free path λ, which isn't calculated. Correlations that make electrons heavier are left out."], "caution": "The crystal's structure or ground state is in some doubt; see the notes after the results.", "values": {"plasma_frequency_eV": 4.11, "rms_fermi_velocity_1e5_m_per_s": 5.14, "resistivity_times_mean_free_path_1e-16_ohm_m2": 15.9, "lowest_plasma_frequency_eV": 3.76, "highest_plasma_frequency_eV": 4.7, "resistivity_times_mean_free_path_along_best_axis_1e-16_ohm_m2": 11.4, "resistivity_times_mean_free_path_along_worst_axis_1e-16_ohm_m2": 20.7}, "structure": {"cell": {"a": 4.211, "b": 6.999, "c": 8.185}, "sites": [["Y", "4e", 0, 0.25, 0.0606], ["Ga", "8h", 0, 0.0536, 0.6619]], "relaxed_in": "r²SCAN", "starting_structure": "a calculated one from the Alexandria database"}, "ground_state": {"method": "r²SCAN", "program": "dft", "energy_above_hull_meV_per_atom": 62, "magnetic_order": "none"}, "notes_on_the_results": {"notes": ["The plasma frequency is 4.70 eV along b, 3.79 along c and 3.76 along a, with a root mean square of 4.11. On their own k-mesh, these sums have 0.49 states per eV and atom at the Fermi level.", "The resistivity times λ is 11.4 × 10⁻¹⁶ Ω m² along b, 19.1 along a and 20.7 along c, with a harmonic mean of 15.9.", "The remaining notes are on the crystal's structure and ground state.", "The crystal lies 62 meV per atom above another structure of this formula, a measured one (COD 1523117) in space group P6/mmm."]}, "run_times": {"this_property": ["r²SCAN single point with band energies (6 atoms, 360 k-points, bands at 106 k-points): 13 s on 4 vCPUs (Intel Xeon).", "r²SCAN single point with band energies, 4 runs (6 atoms, 360 k-points): from 5 s (bands at 283 k-points) to 17 s (bands at 698 k-points) on 16 vCPUs, summing to 46 s.", "BoltzTraP2, band interpolation and Boltzmann transport, 3 runs (6 atoms): from 4 s (4 bands, 106 irreducible k-points) to 8 s (5 bands, 698 irreducible k-points) on 4 vCPUs (AMD EPYC), summing to 18 s.", "Together these used 14 vCPU-minutes."]}}